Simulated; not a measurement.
{"formula": "Fe2OsBr8", "space_group": "C2/m", "property": "Mössbauer parameters", "of": {"nucleus": "189Os"}, "method": {"name": "r²SCAN+rVV10", "program": "dft", "known_error": "In our tests its isomer shifts missed 5 measured ones by 0.18 mm/s on average, of a range of 5.3."}, "notes": ["The parameters are for atoms at rest. They are calculated with harder PAW data than usual. Velocities are for the γ ray of 36.2 keV. They are calculated without the U, on the structure and in the magnetic order that r²SCAN+U+rVV10 gave. The coupling is eQVzz, for the ground level's tabulated quadrupole moment Q of +860 mb (Stone, IAEA, INDC(NDS)-0833, 2021).", "The hyperfine field rests on the calculated magnetic order, leaves out its orbital and dipolar parts, which can be as large, and isn't given as a value. It has hardly been tested at this nucleus, and may be several times off.", "The isomer shift is against a source of ¹⁸⁹Ir, from the density at the nucleus by a straight line that is fitted to the measured shifts of 5 sites. So few sites, none of them in an alloy, make the known error itself unsure, and three of them are complex ions, which we calculated in salts of our own choice. We haven't compared this nucleus's calculated couplings with measured ones.", "Spin–orbit coupling is left out, which can move the gradients at and beside Os. In our tests it moved some heavy elements' by next to nothing, and Bi's in Bi₂Se₃ by over half.", "The gradients are those of the magnetic state, whose order, uneven filling of the orbitals or slight distortion can give a site a gradient or an asymmetry that the structure's symmetry forbids.", "The gradient at Os depends on how its open d shell is filled, which spin–orbit coupling, left out here, can change. In our tests on four salts of Fe with nearly degenerate d orbitals, the splittings were mostly 1.6 to 3 times too large.", "The remaining notes are on the crystal's structure and ground state.", "The magnetic orders were compared without spin–orbit coupling, which is strong on Os, and can change which is lowest.", "r²SCAN+U+rVV10 can choose the wrong magnetic order, or give one to a crystal that really has none."], "caution": "Some of these results are doubtful; see the notes after them.", "values": {"sites": {"Os": {"isomer_shift_mm_per_s": 1.42, "contact_hyperfine_field_T": null}}}, "structure": {"cell": {"a": 13.604, "b": 7.296, "c": 6.464, "beta": 90.51}, "sites": [["Fe", "4i", 0.1634, 0, 0.4433], ["Os", "2a", 0, 0, 0], ["Br", "4i", 0.1627, 0, 0.8287], ["Br", "4i", 0.3275, 0, 0.3342], ["Br", "8j", 0.064, 0.2359, 0.2457]], "relaxed_in": "r²SCAN+U+rVV10 (U = 2.5 eV on Fe)", "starting_structure": "a calculated one from the Alexandria database"}, "ground_state": {"method": "r²SCAN+U+rVV10", "program": "dft", "energy_above_hull_meV_per_atom": 103, "magnetic_order": "ferrimagnetic"}, "notes_on_the_results": {"notes": ["At Os the calculation gives a contact hyperfine field of −26.6 T, counted as positive along the crystal's net spin moment.", "By the DFT code in r²SCAN+rVV10 the crystal is a metal, with moments of up to 3.66 μB, so these values are of another state than the DFT code's in r²SCAN+U+rVV10.", "The remaining notes are on the crystal's structure and ground state.", "The crystal's relaxation moved far from the starting structure.", "The electrons with a U may settle in several states, and this is the lowest that a search found in this cell.", "The crystal has moments on Os, which has no U, and in our tests on such compounds the gap in r²SCAN+U+rVV10 was typically a third of HSE06's."]}, "run_times": {"this_property": ["r²SCAN+rVV10 single point (11 atoms, 36 k-points, spin-polarised): 2.1 min on 4 vCPUs (Intel Xeon).", "r²SCAN+rVV10 single point, 2 runs (11 atoms, 288 k-points, spin-polarised): 2.1 to 2.5 min each on 16 vCPUs (Intel Xeon).", "r²SCAN+rVV10 single point with electric field gradients, 2 runs (11 atoms, spin-polarised, 800 eV cutoff): 82 s (288 k-points) and 5.7 min (600 k-points) on 16 vCPUs.", "Together these used 3.3 vCPU-hours."]}}